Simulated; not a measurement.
{"formula": "InGaVF6", "space_group": "P312", "property": "surface energy and band edges", "of": {"face": "(2 -1 -1 4)", "terminations": ["half a plane of F, with In0.5F0.5 (out of InGaVF4) at 0.18 Å, F at 1.29 Å, half a plane of InGaVF4 at 1.47 Å, F at 2.59 Å, InGaVF3.5 (out of InGaVF4) at 2.75 Å, half a plane of F at 2.91 Å and F at 3.88 Å beneath it as cut", "half a plane of F, with 0.5 F (out of InGaVF4) at 0.20 Å, F at 1.30 Å, half a plane of InGaVF4 at 1.47 Å, F at 2.59 Å, In0.5GaVF3.5 (out of InGaVF4) at 2.75 Å, half a plane of F at 2.91 Å and F at 3.88 Å beneath it as cut"]}, "method": {"name": "r²SCAN+U (U = 1 eV on V) on a slab", "program": "dft"}, "notes": ["The cut isn't flat, but goes round some atoms.", "The cut breaks 10.6 In–F (2.75 Å) and 3.5 Ga–F (1.90 Å) bonds per nm², for the two new faces together.", "The slab's two sides differ, so its energy and stress are their means, and any pair of numbers is in the order of the terminations.", "With a U, the d or f electrons at a face may have several states, and no other was sought.", "The slab is bare and stoichiometric. A learned potential (PET-OMat) chose its cut.", "The remaining notes are on the crystal's structure and ground state.", "In our tests on five chlorides and bromides, the gap in r²SCAN with a U was up to 1.5 eV too narrow. We have tested no fluoride, whose gap may be several eV too narrow.", "r²SCAN+U can choose the wrong magnetic order, or give one to a crystal that really has none."], "caution": "Some of these results are doubtful; see the notes after them.", "structure": {"cell": {"a": 5.356, "c": 5.915}, "sites": [["In", "1a", 0, 0, 0], ["Ga", "1d", "1/3", "2/3", 0.5], ["V", "1f", "2/3", "1/3", 0.5], ["F", "6l", 0.0262, 0.384, 0.3212]], "relaxed_in": "r²SCAN+U (U = 1 eV on V)", "starting_structure": "a calculated one from the Alexandria database", "slab": {"atoms": 216, "thickness_A": 15.5, "surface_cell": {"a": 9.28, "b": 24.47, "gamma": 90.0}}}, "values": {"mean_surface_energy_J_per_m2": null, "ionisation_energy_eV": null, "electron_affinity_eV": null}, "ground_state": {"method": "r²SCAN+U", "program": "dft", "energy_above_hull_meV_per_atom": 40, "magnetic_order": "antiferromagnetic", "kind_of_order_is_decided_in_this_method": false}, "notes_on_the_results": {"notes": ["As cut, the slab has an electric field inside, from a polar cut or from charge that passes between its sides, and it wasn't relaxed. Another termination of this face needn't have one. Such a field tilts a slab's levels, and makes its energy depend on its thickness. So its figures are unreliable, and none is given as a value.", "The remaining notes are on the crystal's structure and ground state.", "The magnetic order is undecided, since the lowest states are too close to rank with confidence.", "The gap depends on the order: in r²SCAN+U and on the same k-points, another state, with a net moment of 3.0 μB per formula unit, has a gap that is 0.07 eV narrower."], "on_the_method": {"known_error": "None applies, since it gives no value."}}, "run_times": {"this_property": ["The learned potential PET-OMat, first guess at the structure, which DFT may not use (18 atoms): 7 s on 4 vCPUs (Intel Xeon).", "The learned potential PET-OMat, screening and relaxations of candidate slabs, 7 runs: from 9 s (at most 96 atoms) to 4.2 min (at most 200 atoms, 1 face) on 16 vCPUs, summing to 18 min.", "r²SCAN+U relaxation in a fixed cell, 8 runs (spin-polarised, cell with vacuum): from 40 s (36 atoms, 6 k-points, 5 steps) to 17 min (216 atoms, 2 k-points, 14 steps) on 16 vCPUs (AMD EPYC), summing to 40 min.", "r²SCAN+U single point, 25 runs (spin-polarised): from 11 s (18 atoms, 54 k-points) to 29 min (216 atoms, 3 k-points, cell with vacuum) on 16 vCPUs (AMD EPYC), summing to 1.7 h.", "r²SCAN+U single point, 2 runs (18 atoms, spin-polarised): 34 s (48 k-points) and 36 s (40 k-points) on 4 vCPUs (AMD EPYC).", "r²SCAN+U single point, 3 runs (spin-polarised, cell with vacuum): from 27 min (144 atoms, 30 k-points) to 93 min (216 atoms, 18 k-points) on 32 vCPUs, summing to 2.8 h.", "r²SCAN+U single point with band energies, 4 runs (spin-polarised, cell with vacuum): from 88 s (54 atoms, 12 k-points, bands at 18 k-points) to 15 min (216 atoms, 3 k-points, bands at 9 k-points) on 16 vCPUs (AMD EPYC), summing to 29 min.", "r²SCAN+U single point with band energies (18 atoms, 30 k-points, bands at 1 k-point, spin-polarised): 23 s on 4 vCPUs (AMD EPYC).", "HSE06 single point with band energies (18 atoms, 30 k-points, bands at 3 k-points, spin-polarised): 75 s on 16 vCPUs (AMD EPYC).", "HSE06 single point, 3 runs (spin-polarised, cell with vacuum): from 1.9 min (36 atoms, 6 k-points) to 12 min (72 atoms, 4 k-points) on 16 vCPUs (AMD EPYC), summing to 21 min.", "Together these used 147 vCPU-hours.", "These runs were for 9 cuts of its faces together."]}}